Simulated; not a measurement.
{"formula": "CaMgGe", "space_group": "P-62m", "property": "Raman spectrum", "method": {"name": "harmonic modes at Γ, from force constants, Born charges and Raman tensors by perturbation theory in r²SCAN, with Placzek's formula for a powder's areas at 532 nm and 300 K, off resonance", "program": "The DFT code, with our own scripts for the modes, their symmetries and their areas", "known_error": "In our tests on 40 insulators, half of 110 measured Raman lines were met within 1.4%, and nine in ten within 7%."}, "notes": ["Strongest means of largest area. Widths aren't calculated, and a narrow line may stand taller.", "Only a few kinds of bond are examined in naming a mode's motion, so it may also stretch others.", "Polar modes are given at their transverse frequencies, with only the Raman area that is scattered within about 15 cm⁻¹ of those. Their longitudinal and oblique waves scatter at other frequencies, and are left out of the lines, the total and the shares.", "Stability away from Γ wasn't calculated."], "caution": "Some of these results are doubtful; see the notes after them.", "structure": {"cell": {"a": 7.312, "c": 4.473}, "sites": [["Ca", "3f", 0.4225, 0, 0], ["Mg", "3g", 0.7481, 0, 0.5], ["Ge", "1a", 0, 0, 0], ["Ge", "2d", "1/3", "2/3", 0.5]], "relaxed_in": "r²SCAN", "starting_structure": "a calculated one from the Open Quantum Materials Database"}, "values": {"lines_allowed_by_symmetry": 10, "strongest_line_cm-1": null, "strongest_line_percent_of_area": null, "strongest_line_efficiency_1e-9_per_cm_per_sr": null, "total_efficiency_1e-9_per_cm_per_sr": null, "lines": [{"frequency_cm-1": 133, "symmetry": "E′", "area_percent_of_strongest": null, "kinetic_energy_and_motion": "Ge 83%, Ca 16%"}, {"frequency_cm-1": 150, "symmetry": "E′", "area_percent_of_strongest": null, "kinetic_energy_and_motion": "Ge 89%"}, {"frequency_cm-1": 151, "symmetry": "A1′", "area_percent_of_strongest": null, "kinetic_energy_and_motion": "Ca 92%"}, {"frequency_cm-1": 164, "symmetry": "E″", "area_percent_of_strongest": null, "kinetic_energy_and_motion": "Ca 89%"}, {"frequency_cm-1": 165, "symmetry": "E′", "area_percent_of_strongest": null, "kinetic_energy_and_motion": "Ca 65%, Ge 28%"}, {"frequency_cm-1": 178, "symmetry": "E′", "area_percent_of_strongest": null, "kinetic_energy_and_motion": "Ca 61%, Ge 27%"}, {"frequency_cm-1": 202, "symmetry": "E″", "area_percent_of_strongest": null, "kinetic_energy_and_motion": "Mg 89%; stretches Mg–Ge"}, {"frequency_cm-1": 234, "symmetry": "E′", "area_percent_of_strongest": null, "kinetic_energy_and_motion": "Mg 70%, Ca 21%; stretches Mg–Ge"}, {"frequency_cm-1": 236, "symmetry": "E′", "area_percent_of_strongest": null, "kinetic_energy_and_motion": "Mg 83%; stretches Mg–Ge"}, {"frequency_cm-1": 284, "symmetry": "A1′", "area_percent_of_strongest": null, "kinetic_energy_and_motion": "Mg 92%; stretches Mg–Ge"}], "optical_modes_by_where_symmetry_allows_them": {"Raman": "2A1′ + 2E″", "infrared": "3A2″", "Raman and infrared": "6E′", "neither Raman nor infrared": "A1″ + 2A2′"}, "mean_electronic_permittivity": null}, "ground_state": {"method": "r²SCAN", "program": "dft", "energy_above_hull_meV_per_atom": 13, "magnetic_order": "none"}, "notes_on_the_results": {"notes": ["In r²SCAN the crystal has almost no gap, so any laser would be in resonance.", "In r²SCAN the gap is only 0.09 eV, under our limit of 0.1 eV, below which the response to a field may not be converged.", "In r²SCAN the least direct gap is only 0.09 eV, under our limit of 0.7 eV, below which a response of third order depends strongly on the gap, and may not be converged. So the lines' areas, the permittivity and any longitudinal frequency are unsettled, and nothing that rests on them counts as a value.", "By the unsettled areas, the line of largest area, at 284 cm⁻¹ and of symmetry A1′, has an efficiency of 105453 × 10⁻⁹ per cm and steradian, and 60% of the area of all the transverse lines. Together, they have 176957 × 10⁻⁹ per cm and steradian.", "In the vibration at 284 cm⁻¹, with the largest move of an atom taken as 0.1 Å, the first-order changes of length include −0.06 to +0.07 Å for Mg–Ge (2.78 to 2.90 Å long) and −0.02 to 0.00 Å for Ca–Ge (3.09 to 3.13 Å long, and changing most at 3.09).", "For the three strongest lines by the unsettled areas, the sites with at least 15% of the kinetic energy are: Mg (92%) in the A1′ line at 284 cm⁻¹; Ge2 (88%) in the E′ line at 150 cm⁻¹; Mg (83%) in the E′ line at 236 cm⁻¹. An element's sites are numbered in the structure's order.", "With a least direct gap of only 0.09 eV in r²SCAN, the Raman strengths are rough, and in our test a gap of 1.2 eV gave ZnO the wrong strongest line. They grow fast as a gap narrows, so any error in the gap shows in them, and a laser of 2.33 eV that is near the real gap, or above it, gives other strengths, by resonance.", "The remaining notes are on the crystal's structure and ground state.", "The crystal lies 13 meV per atom above another structure of this formula, one from the Materials Project in space group Pnma.", "In r²SCAN, a gap as narrow as this crystal's is often half the real one, or less."]}, "run_times": {"this_property": ["r²SCAN DFPT Γ-point phonons with their ground state (9 atoms, 539 k-points): 10 min on 16 vCPUs (Intel Xeon).", "r²SCAN DFPT Γ-point phonons, permittivity and Born charges with their ground state (9 atoms, 225 k-points, 324-point k-mesh for the density and further k-points of its own for the field's response): 76 s on 16 vCPUs (AMD EPYC).", "r²SCAN DFPT Raman tensors and χ⁽²⁾ with their ground state (9 atoms, 80 k-points, 1,728-point k-mesh for the density and further k-points of its own for the field's response): 14 min on 16 vCPUs (AMD EPYC).", "Together these used 7.0 vCPU-hours."]}}